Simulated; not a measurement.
{"formula": "MgPt3Ga2", "space_group": "P6/mmm", "property": "relaxed structure and formation energy", "method": {"name": "r²SCAN", "program": "our DFT code", "known_error": "On alloys and other crystals with few anions or none in our tests, it missed measured formation enthalpies by 0.05 eV per atom and volumes by 1.5% on average. Its competing phases and elements may have used any of our builds. Put on one zero, their energies agreed within 0.13 meV per atom in nine of ten, but about one magnetic run in fifty ended in another state."}, "notes": ["A learned potential took the relaxation's first steps, and DFT finished it. No distortion of lower symmetry was looked for, except any that an order of spins or orbitals brings, so the crystal may be unstable against one.", "The values with spin–orbit coupling rest on a further run, with no atom moved. All the others leave it out. In our tests on six compounds, our DFT code and VASP differed by 0.01 eV per atom on average in the coupling's effect on the formation energy.", "The hull is built from a list of measured and predicted phases of these elements, in the same method. Most of those were relaxed by a learned potential and then loosely by DFT, which in a few left the potential's cell as it was.", "In our tests the cohesive energies of 22 transition metals missed by 0.4 eV per atom on average, and a compound carries its elements' errors in proportion.", "The states at the Fermi level are averaged over about 0.1 eV.", "The formation energy is relative to hcp Mg, fcc Pt and α-Ga.", "Our list of phases has no other structure of this formula, so none was compared."], "values": {"formation_energy_eV_per_atom": -0.74, "energy_above_hull_meV_per_atom": 42, "cohesive_energy_eV_per_atom": 4.81, "band_gap_eV": 0.0, "states_at_fermi_level_per_eV_per_atom": 0.23, "unenhanced_sommerfeld_coefficient_mJ_per_K2_per_mol_of_atoms": 0.54, "density_g_per_cm3": 11.65, "volume_Å3_per_atom": 17.79, "magnetic_order": "none", "formation_energy_with_spin_orbit_eV_per_atom": -0.714, "band_gap_with_spin_orbit_eV": 0.0, "states_at_fermi_level_with_spin_orbit_per_eV_per_atom": 0.22, "dimensions_of_bonding": 3, "is_polar": false, "nearest_neighbours_Å": {"Pt–Ga": 2.57, "Mg–Pt": 2.76}, "neighbours": {"Mg": "6 Pt at 2.76 Å", "Pt": "4 Ga at 2.57 Å, 2 Mg at 2.76 Å and 4 Pt at 2.76 Å", "Ga": "6 Pt at 2.57 Å and 3 Ga at 3.19 Å"}, "shortest_distances_of_other_pairs_Å": {"Mg–Ga": 3.77}, "lowest_mixture_of_other_formulas": [{"formula": "PtGa", "space_group": "P6_3/mmc", "share_of_atoms": 0.556, "formation_energy_eV_per_atom": -0.708, "structure_is_from": "Alexandria"}, {"formula": "Mg3Pt4Ga", "space_group": "I4/mmm", "share_of_atoms": 0.444, "formation_energy_eV_per_atom": -0.876, "structure_is_from": "Alexandria"}], "energy_above_that_mixture_meV_per_atom": 42}, "structure": {"cell": {"a": 5.521, "c": 4.044}, "sites": [["Mg", "1a", 0, 0, 0], ["Pt", "3f", 0.5, 0, 0], ["Ga", "2d", "1/3", "2/3", 0.5]], "relaxed_in": "r²SCAN", "before_relaxation": {"source": "a calculated one from the Alexandria database", "space_group": "P6/mmm", "cell": {"a": 5.577, "c": 4.077}, "sites": [["Mg", "1a", 0, 0, 0], ["Pt", "3f", 0.5, 0, 0], ["Ga", "2d", "1/3", "2/3", 0.5]]}}, "notes_on_the_results": {"notes": ["No lower state came from starting with parallel spins."]}, "run_times": {"relaxation_and_ground_state": ["The learned potential PET-MAD, first guess at the structure, which DFT may not use (6 atoms): 19 s on 4 vCPUs (Intel Xeon).", "Our DFT code, r²SCAN single point, 5 runs (6 atoms): from 5 s (441 k-points, light settings) to 10 s (972 k-points) on 4 vCPUs (AMD EPYC), summing to 39 s.", "Our DFT code, r²SCAN relaxation (6 atoms, 441 k-points, 5 steps): 11 s on 4 vCPUs (AMD EPYC).", "Our DFT code, r²SCAN single point with band energies (6 atoms, 490 k-points, bands at 171 k-points): 8 s on 4 vCPUs (AMD EPYC).", "Our DFT code, r²SCAN single point with density of states (6 atoms, 189 k-points, 1,512-point k-mesh for the density of states): 12 s on 4 vCPUs (AMD EPYC).", "Our DFT code, r²SCAN+SOC single point with density of states (6 atoms, 189 k-points, 1,512-point k-mesh for the density of states): 14 s on 16 vCPUs (AMD EPYC).", "Together these used 9.7 vCPU-minutes."]}}